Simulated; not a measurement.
{"formula": "Ba6SbS4", "space_group": "Cmcm", "property": "orbital make-up of the electronic states", "method": {"name": "r²SCAN+rVV10, with Löwdin's projections of the states", "program": "our DFT code", "known_error": "In our tests on 61 crystals, our DFT code and VASP agreed within 0.05 eV on a centre and 1 point on a share nine times in ten, but another choice of orbitals often changes a share by 10 to 60% of itself, and typically moves a centre by 0.1 eV, or by 0.3 for an early metal's d and 0.7 for a metal's p."}, "notes": ["Our DFT code projects the states on free atoms' orbitals, made orthogonal by Löwdin's method, and our own script averages over energy, so counts and shares are approximate.", "A shell's centre is the mean energy of the middle 80% of its filled states, over all its element's atoms, and its marks are the means around their 10% and 90% points. Its count includes its share of the bonds, so a formally empty shell has one too.", "Energies are from the Fermi level, and states are counted down to −17 eV. A shell may have gaps between its marks, so its centre is a mean and needn't be a level. Weight in a distant band can pull a mark far out, and the centre too.", "Densities of states are of both spins, and are converged to about 5%, except beside narrow peaks and in dips. Those at the Fermi level are averaged over about 0.1 eV, so beside a steep edge they take in its tail.", "The rest of the states lies in shells that aren't named, such as most elements' outer s, or in no orbital, as between the atoms. Most metals' empty p shells aren't projected on, so their neighbours' counts and shares take in part of that weight.", "The empty d shell of Ba is projected on for the shares, and not for the counts.", "The d shell of Ba is wide enough to take in part of the neighbours' states, so its weight at the Fermi level can be too high.", "These states are calculated without spin–orbit coupling, which would split Ba 5p and Sb 5p.", "The remaining notes are on the crystal's structure and ground state.", "r²SCAN+rVV10 can give a metal moments that are too large, or that the real one lacks, and can choose the wrong order."], "caution": "The crystal's structure or ground state is in some doubt; see the notes after the results.", "values": {"filled_shells": {"Ba 5p": {"electrons_per_atom": 6.0, "centre_eV": -14.28, "lower_mark_eV": -14.9, "upper_mark_eV": -13.4}, "Sb 5s": {"electrons_per_atom": 1.8, "centre_eV": -8.54, "lower_mark_eV": -8.8, "upper_mark_eV": -8.5}, "Sb 5p": {"electrons_per_atom": 4.9, "centre_eV": -1.75, "lower_mark_eV": -2.3, "upper_mark_eV": -1.2}, "S 3p": {"electrons_per_atom": 5.5, "centre_eV": -3.54, "lower_mark_eV": -4.1, "upper_mark_eV": -3.1}}, "states_at_the_fermi_level_per_eV_per_atom": 0.16, "mean_states_per_eV_per_atom_in_ranges_from_the_fermi_level": {"−1.5 to 0 eV": 0.11, "−0.3 to 0 eV": 0.28, "0 to 0.3 eV": 0.21, "0 to 1.5 eV": 0.51}, "shares_at_the_fermi_level_percent": {"Ba 5d": 80, "S 3p": 3, "Sb 5p": 2, "the rest": 15}, "states_at_the_fermi_level_per_eV_per_atom_of_its_element": {"Ba 5d": 0.24, "Sb 5s": 0.004, "Sb 5p": 0.035, "S 3p": 0.011}}, "structure": {"cell": {"a": 4.642, "b": 14.879, "c": 22.99}, "sites": [["Ba", "4a", 0, 0, 0], ["Ba", "4c", 0, 0.1687, 0.25], ["Ba", "8f", 0, 0.2725, 0.5846], ["Ba", "8f", 0, 0.457, 0.1621], ["Sb", "4c", 0, 0.8415, 0.25], ["S", "8f", 0, 0.0936, 0.1221], ["S", "8f", 0, 0.3624, 0.0407]], "relaxed_in": "r²SCAN+rVV10", "starting_structure": "a calculated one from the Alexandria database"}, "ground_state": {"method": "r²SCAN+rVV10", "program": "our DFT code", "energy_above_hull_meV_per_atom": 32, "magnetic_order": "ferromagnetic", "kind_of_order_is_decided_in_this_method": false}, "notes_on_the_results": {"notes": ["Within 1.5 eV of the Fermi level the density of states, per eV and atom and averaged over about 0.1 eV, is highest (0.91) at +1.15 eV. Unaveraged, it is under 0.002, as in a gap or a very light band, from about −0.82 to −0.42 eV.", "The remaining notes are on the crystal's structure and ground state.", "The magnetic order is undecided, since a rougher run with opposed spins, which are slight within the atomic spheres, ended near or below parallel spins and wasn't followed up.", "The ground state's bands, in r²SCAN+rVV10, touch or overlap only slightly, and that functional can close a real gap."]}, "run_times": {"this_property": ["Our DFT code, r²SCAN+rVV10 single point with density of states, 2 runs (22 atoms, 192 k-points, 675-point k-mesh for the density of states, spin-polarised): 7.2 to 8.6 min each on 16 vCPUs (AMD EPYC).", "Of these, the runs added for the analysis of the shells (methods run: r²SCAN+rVV10) used 2.3 vCPU-hours.", "Of these, the runs added for the analysis of the Fermi level (methods run: r²SCAN+rVV10) used 1.9 vCPU-hours.", "A calculation may also rest on runs that weren't added for it."]}}